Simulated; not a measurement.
{"formula": "Ni2IrPd", "space_group": "P4/mmm", "property": "orbital make-up of the electronic states", "method": {"name": "r²SCAN, with Löwdin's projections of the states", "program": "our DFT code", "known_error": "In our tests on 61 crystals, our DFT code and VASP agreed within 0.05 eV on a centre and 1 point on a share nine times in ten, but another choice of orbitals often changes a share by 10 to 60% of itself, and typically moves a centre by 0.1 eV, or by 0.3 for an early metal's d and 0.7 for a metal's p."}, "notes": ["Our DFT code projects the states on free atoms' orbitals, made orthogonal by Löwdin's method, and our own script averages over energy, so counts and shares are approximate.", "A shell's centre is the mean energy of the middle 80% of its filled states, over all its element's atoms, and its marks are the means around their 10% and 90% points. Its count includes its share of the bonds, so a formally empty shell has one too.", "Energies are from the Fermi level, and states are counted down to −12 eV. A shell may have gaps between its marks, so its centre is a mean and needn't be a level. Weight in a distant band can pull a mark far out, and the centre too.", "Densities of states are of both spins, and are converged to about 5%, except beside narrow peaks and in dips. Those at the Fermi level are averaged over about 0.1 eV, so beside a steep edge they take in its tail.", "The rest of the states lies in shells that aren't named, such as most elements' outer s, or in no orbital, as between the atoms. Most metals' empty p shells aren't projected on, so their neighbours' counts and shares take in part of that weight.", "These states are calculated without spin–orbit coupling, which would split Ir 5d.", "The remaining notes are on the crystal's structure and ground state.", "r²SCAN can give a metal moments that are too large, or that the real one lacks, and can choose the wrong order."], "values": {"filled_shells": {"Ni 3d": {"electrons_per_atom": 8.7, "centre_eV": -2.17, "lower_mark_eV": -4.4, "upper_mark_eV": -0.7}, "Ir 5d": {"electrons_per_atom": 8.0, "centre_eV": -3.73, "lower_mark_eV": -6.2, "upper_mark_eV": -0.8}, "Pd 4d": {"electrons_per_atom": 9.3, "centre_eV": -3.23, "lower_mark_eV": -5.1, "upper_mark_eV": -1.0}}, "states_at_the_fermi_level_per_eV_per_atom": 0.82, "mean_states_per_eV_per_atom_in_ranges_from_the_fermi_level": {"−1.5 to 0 eV": 1.57, "−0.3 to 0 eV": 0.76, "0 to 0.3 eV": 1.28, "0 to 1.5 eV": 0.74}, "shares_at_the_fermi_level_percent": {"Ni 3d": 45, "Ir 5d": 28, "Pd 4d": 18, "the rest": 8}, "states_at_the_fermi_level_per_eV_per_atom_of_its_element": {"Ni 3d": 0.74, "Ir 5d": 0.92, "Pd 4d": 0.6}}, "structure": {"cell": {"a": 2.668, "c": 7.121}, "sites": [["Ni", "2g", 0, 0, 0.2433], ["Ir", "1c", 0.5, 0.5, 0], ["Pd", "1d", 0.5, 0.5, 0.5]], "relaxed_in": "r²SCAN", "starting_structure": "a calculated one from the Alexandria database"}, "ground_state": {"method": "r²SCAN", "program": "our DFT code", "energy_above_hull_meV_per_atom": 55, "magnetic_order": "antiferromagnetic"}, "notes_on_the_results": {"notes": ["Within 1.5 eV of the Fermi level the density of states, per eV and atom and averaged over about 0.1 eV, is highest (2.13) at −0.95 eV. Within 1.5 eV of the Fermi level it is lowest (0.28) at +1.35 eV."]}, "run_times": {"this_property": ["Our DFT code, r²SCAN single point with density of states (8 atoms, 500 k-points, 2,601-point k-mesh for the density of states, spin-polarised): 25 s on 16 vCPUs (AMD EPYC)."]}}